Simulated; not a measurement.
{"series": "A free film of a compound in the phase tetragonal (P4₂/nmc) with (001) faces, 6 layers of cations thick, at +1.5% biaxial strain, bare", "what_changes": "the compound", "about": "These values are gathered from the members' own records, and the series may have further members that aren't given here. A pair of members is compared in the methods that have both. The methods disagree on it if two put it in opposite orders, each by more than any stated margin, and it's otherwise too close to tell if one is within that margin. Signs are counted likewise. A percentage is null where the mean size is within the margin. Agreement between methods doesn't show that they're right.", "quantities": [{"quantity": "the mean surface energy of its two faces, in J/m²", "methods_and_checks": ["Single points, in VASP unless another code is named, on r²SCAN+rVV10 structures that the learned potential PET-MAD searched, at 0 K with static nuclei. One-shot HSE06 is HSE06's energy and levels on r²SCAN+rVV10's orbitals, without self-consistency. r²SCAN+rVV10's bare surface energies, as means over Wulff shapes, against 17 measured on oxides, nearly all by calorimetry on powders: 28% off on average (our mark is 25%), and 7 are too large in size; the changes between them are 79% off (mark 50%), and 37 of 49 go the right way. This missed our marks. The measurements disagree too: monoclinic ZrO2 has 3.45 J/m² by its heat of solution (Radha et al., 2009), and 1.93 by that of adsorbing water (Drazin and Castro, 2015). r²SCAN+rVV10's shifts of the outer atoms, against 18 from diffraction on TiO2, Al2O3, MgO and ZnO: 64% off on average (our mark is 40%), and 12 are too large in size; 16 of 18 have the right sign. This missed our marks. A search with twice the effort, from another seed, found a lower form, by over 0.02 J/m², in 0 of 40 bare films that keep their phase. The largest gain was 0.00 J/m², or 0% of their mean surface energy. The records give the forms so found, but a film with no such start may have missed as much."], "members": [{"member": "HfO2", "note": "A film that we count as having left this phase is 0.25 J/m² lower in r²SCAN+rVV10. Any faces with which it leaves its phase are passed over, so its faces needn't be those that it has at other thicknesses.", "r²SCAN+rVV10": 1.699, "r²SCAN": 1.396, "PBEsol": 1.348, "LDA": 1.631, "one-shot HSE06": 1.191, "HSE06": 1.185}, {"member": "ZrO2", "note": "A film that we count as having left this phase is 0.13 J/m² lower in r²SCAN+rVV10. Any faces with which it leaves its phase are passed over, so its faces needn't be those that it has at other thicknesses.", "r²SCAN+rVV10": 1.624, "r²SCAN": 1.352, "PBEsol": 1.294, "LDA": 1.595, "one-shot HSE06": 1.176, "HSE06": 1.181}, {"member": "Hf0.5Zr0.5O2", "note": "A film that we count as having left this phase is 0.19 J/m² lower in r²SCAN+rVV10. Any faces with which it leaves its phase are passed over, so its faces needn't be those that it has at other thicknesses.", "r²SCAN+rVV10": 1.659, "r²SCAN": 1.371, "PBEsol": 1.317, "LDA": 1.611, "one-shot HSE06": 1.179, "HSE06": 1.179}], "agreement": {"margin": 0.02, "all methods": {"on_each_member's_sign": {"agree": 3, "disagree": 0}, "on_each_pair's_order": {"agree": 0, "disagree": 0, "too_close_to_tell": 3}}, "r²SCAN against r²SCAN+rVV10": {"on_each_member's_sign": {"agree": 3, "disagree": 0}, "on_each_pair's_order": {"agree": 2, "disagree": 0, "too_close_to_tell": 1}, "mean_difference": -0.288, "mean_absolute_difference_as_percent_of_the_mean_size": 17.3, "mean_absolute_difference_in_changes_between_members_as_percent_of_their_mean_size": 41.3}, "PBEsol against r²SCAN+rVV10": {"on_each_member's_sign": {"agree": 3, "disagree": 0}, "on_each_pair's_order": {"agree": 3, "disagree": 0}, "mean_difference": -0.341, "mean_absolute_difference_as_percent_of_the_mean_size": 20.5, "mean_absolute_difference_in_changes_between_members_as_percent_of_their_mean_size": 28.0}, "LDA against r²SCAN+rVV10": {"on_each_member's_sign": {"agree": 3, "disagree": 0}, "on_each_pair's_order": {"agree": 1, "disagree": 0, "too_close_to_tell": 2}, "mean_difference": -0.0483, "mean_absolute_difference_as_percent_of_the_mean_size": 2.9, "mean_absolute_difference_in_changes_between_members_as_percent_of_their_mean_size": 52.0}, "one-shot HSE06 against r²SCAN+rVV10": {"on_each_member's_sign": {"agree": 3, "disagree": 0}, "on_each_pair's_order": {"agree": 0, "disagree": 0, "too_close_to_tell": 3}, "mean_difference": -0.479, "mean_absolute_difference_as_percent_of_the_mean_size": 28.8, "mean_absolute_difference_in_changes_between_members_as_percent_of_their_mean_size": 80.0}, "HSE06 against r²SCAN+rVV10": {"on_each_member's_sign": {"agree": 3, "disagree": 0}, "on_each_pair's_order": {"agree": 0, "disagree": 0, "too_close_to_tell": 3}, "mean_difference": -0.479, "mean_absolute_difference_as_percent_of_the_mean_size": 28.8, "mean_absolute_difference_in_changes_between_members_as_percent_of_their_mean_size": 94.7}}}, {"quantity": "the film's energy over the compound's usual crystal, in meV per cation", "methods_and_checks": ["Single points, in VASP unless another code is named, on r²SCAN+rVV10 structures that the learned potential PET-MAD searched, at 0 K with static nuclei. One-shot HSE06 is HSE06's energy and levels on r²SCAN+rVV10's orbitals, without self-consistency. r²SCAN+rVV10's bare surface energies, as means over Wulff shapes, against 17 measured on oxides, nearly all by calorimetry on powders: 28% off on average (our mark is 25%), and 7 are too large in size; the changes between them are 79% off (mark 50%), and 37 of 49 go the right way. This missed our marks. The measurements disagree too: monoclinic ZrO2 has 3.45 J/m² by its heat of solution (Radha et al., 2009), and 1.93 by that of adsorbing water (Drazin and Castro, 2015). r²SCAN+rVV10's shifts of the outer atoms, against 18 from diffraction on TiO2, Al2O3, MgO and ZnO: 64% off on average (our mark is 40%), and 12 are too large in size; 16 of 18 have the right sign. This missed our marks. A search with twice the effort, from another seed, found a lower form, by over 0.02 J/m², in 0 of 40 bare films that keep their phase. The largest gain was 0.00 J/m², or 0% of their mean surface energy. The records give the forms so found, but a film with no such start may have missed as much."], "members": [{"member": "HfO2", "note": "A film that we count as having left this phase is 0.25 J/m² lower in r²SCAN+rVV10. Any faces with which it leaves its phase are passed over, so its faces needn't be those that it has at other thicknesses.", "r²SCAN+rVV10": 619.5, "r²SCAN": 549.0, "PBEsol": 529.4, "LDA": 614.3, "one-shot HSE06": 508.3, "HSE06": 506.3}, {"member": "ZrO2", "note": "A film that we count as having left this phase is 0.13 J/m² lower in r²SCAN+rVV10. Any faces with which it leaves its phase are passed over, so its faces needn't be those that it has at other thicknesses.", "r²SCAN+rVV10": 538.0, "r²SCAN": 474.3, "PBEsol": 472.1, "LDA": 557.2, "one-shot HSE06": 457.1, "HSE06": 457.0}, {"member": "Hf0.5Zr0.5O2", "note": "A film that we count as having left this phase is 0.19 J/m² lower in r²SCAN+rVV10. Any faces with which it leaves its phase are passed over, so its faces needn't be those that it has at other thicknesses.", "r²SCAN+rVV10": 578.3, "r²SCAN": 510.9, "PBEsol": 499.9, "LDA": 585.1, "one-shot HSE06": 481.0, "HSE06": 479.9}], "agreement": {"margin": 3.0, "all methods": {"on_each_member's_sign": {"agree": 3, "disagree": 0}, "on_each_pair's_order": {"agree": 3, "disagree": 0}}, "r²SCAN against r²SCAN+rVV10": {"on_each_member's_sign": {"agree": 3, "disagree": 0}, "on_each_pair's_order": {"agree": 3, "disagree": 0}, "mean_difference": -67.2, "mean_absolute_difference_as_percent_of_the_mean_size": 11.6, "mean_absolute_difference_in_changes_between_members_as_percent_of_their_mean_size": 8.3}, "PBEsol against r²SCAN+rVV10": {"on_each_member's_sign": {"agree": 3, "disagree": 0}, "on_each_pair's_order": {"agree": 3, "disagree": 0}, "mean_difference": -78.1, "mean_absolute_difference_as_percent_of_the_mean_size": 13.5, "mean_absolute_difference_in_changes_between_members_as_percent_of_their_mean_size": 29.7}, "LDA against r²SCAN+rVV10": {"on_each_member's_sign": {"agree": 3, "disagree": 0}, "on_each_pair's_order": {"agree": 3, "disagree": 0}, "mean_difference": 6.93, "mean_absolute_difference_as_percent_of_the_mean_size": 1.8, "mean_absolute_difference_in_changes_between_members_as_percent_of_their_mean_size": 29.9}, "one-shot HSE06 against r²SCAN+rVV10": {"on_each_member's_sign": {"agree": 3, "disagree": 0}, "on_each_pair's_order": {"agree": 3, "disagree": 0}, "mean_difference": -96.5, "mean_absolute_difference_as_percent_of_the_mean_size": 16.7, "mean_absolute_difference_in_changes_between_members_as_percent_of_their_mean_size": 37.2}, "HSE06 against r²SCAN+rVV10": {"on_each_member's_sign": {"agree": 3, "disagree": 0}, "on_each_pair's_order": {"agree": 3, "disagree": 0}, "mean_difference": -97.5, "mean_absolute_difference_as_percent_of_the_mean_size": 16.9, "mean_absolute_difference_in_changes_between_members_as_percent_of_their_mean_size": 39.5}}}, {"quantity": "the film's gap, in eV", "methods_and_checks": ["Single points, in VASP unless another code is named, on r²SCAN+rVV10 structures that the learned potential PET-MAD searched, at 0 K with static nuclei. One-shot HSE06 is HSE06's energy and levels on r²SCAN+rVV10's orbitals, without self-consistency. The crystals' ionisation energies in HSE06, one-shot or self-consistent, against 9 from photoemission on oxides and GaN: 7% off on average (our mark is 10%), and 3 are too large in size; the changes between them are 71% off (mark 50%), and 24 of 27 go the right way. This missed our marks. A search with twice the effort, from another seed, found a lower form, by over 0.02 J/m², in 0 of 40 bare films that keep their phase. The largest gain was 0.00 J/m², or 0% of their mean surface energy. The records give the forms so found, but a film with no such start may have missed as much. One-shot gaps are wider than self-consistent ones by 10% in TiO2, 32% in CeO2, and within 5% of them in our other compounds that had both."], "members": [{"member": "HfO2", "note": "A film that we count as having left this phase is 0.25 J/m² lower in r²SCAN+rVV10. Any faces with which it leaves its phase are passed over, so its faces needn't be those that it has at other thicknesses.", "r²SCAN+rVV10": 4.52, "one-shot HSE06": 5.79, "HSE06": 5.67}, {"member": "ZrO2", "note": "A film that we count as having left this phase is 0.13 J/m² lower in r²SCAN+rVV10. Any faces with which it leaves its phase are passed over, so its faces needn't be those that it has at other thicknesses.", "r²SCAN+rVV10": 4.01, "one-shot HSE06": 5.28, "HSE06": 5.12}, {"member": "Hf0.5Zr0.5O2", "note": "A film that we count as having left this phase is 0.19 J/m² lower in r²SCAN+rVV10. Any faces with which it leaves its phase are passed over, so its faces needn't be those that it has at other thicknesses.", "r²SCAN+rVV10": 4.29, "one-shot HSE06": 5.55, "HSE06": 5.43}], "agreement": {"margin": 0.05, "all methods": {"on_each_member's_sign": {"agree": 3, "disagree": 0}, "on_each_pair's_order": {"agree": 3, "disagree": 0}}, "one-shot HSE06 against r²SCAN+rVV10": {"on_each_member's_sign": {"agree": 3, "disagree": 0}, "on_each_pair's_order": {"agree": 3, "disagree": 0}, "mean_difference": 1.27, "mean_absolute_difference_as_percent_of_the_mean_size": 29.6, "mean_absolute_difference_in_changes_between_members_as_percent_of_their_mean_size": 2.0}, "HSE06 against r²SCAN+rVV10": {"on_each_member's_sign": {"agree": 3, "disagree": 0}, "on_each_pair's_order": {"agree": 3, "disagree": 0}, "mean_difference": 1.13, "mean_absolute_difference_as_percent_of_the_mean_size": 26.5, "mean_absolute_difference_in_changes_between_members_as_percent_of_their_mean_size": 7.8}}}, {"quantity": "the crystal's ionisation energy through the film's faces, as their mean, in eV", "methods_and_checks": ["Single points, in VASP unless another code is named, on r²SCAN+rVV10 structures that the learned potential PET-MAD searched, at 0 K with static nuclei. One-shot HSE06 is HSE06's energy and levels on r²SCAN+rVV10's orbitals, without self-consistency. The crystals' ionisation energies in HSE06, one-shot or self-consistent, against 9 from photoemission on oxides and GaN: 7% off on average (our mark is 10%), and 3 are too large in size; the changes between them are 71% off (mark 50%), and 24 of 27 go the right way. This missed our marks. A search with twice the effort, from another seed, found a lower form, by over 0.02 J/m², in 0 of 40 bare films that keep their phase. The largest gain was 0.00 J/m², or 0% of their mean surface energy. The records give the forms so found, but a film with no such start may have missed as much. One-shot gaps are wider than self-consistent ones by 10% in TiO2, 32% in CeO2, and within 5% of them in our other compounds that had both."], "members": [{"member": "HfO2", "note": "A film that we count as having left this phase is 0.25 J/m² lower in r²SCAN+rVV10. Any faces with which it leaves its phase are passed over, so its faces needn't be those that it has at other thicknesses.", "r²SCAN+rVV10": 8.01, "one-shot HSE06": 8.75, "HSE06": 8.75}, {"member": "ZrO2", "note": "A film that we count as having left this phase is 0.13 J/m² lower in r²SCAN+rVV10. Any faces with which it leaves its phase are passed over, so its faces needn't be those that it has at other thicknesses.", "r²SCAN+rVV10": 7.85, "one-shot HSE06": 8.58, "HSE06": 8.59}, {"member": "Hf0.5Zr0.5O2", "note": "A film that we count as having left this phase is 0.19 J/m² lower in r²SCAN+rVV10. Any faces with which it leaves its phase are passed over, so its faces needn't be those that it has at other thicknesses.", "r²SCAN+rVV10": 7.92, "one-shot HSE06": 8.65, "HSE06": 8.66}], "agreement": {"margin": 0.05, "all methods": {"on_each_member's_sign": {"agree": 3, "disagree": 0}, "on_each_pair's_order": {"agree": 3, "disagree": 0}}, "one-shot HSE06 against r²SCAN+rVV10": {"on_each_member's_sign": {"agree": 3, "disagree": 0}, "on_each_pair's_order": {"agree": 3, "disagree": 0}, "mean_difference": 0.733, "mean_absolute_difference_as_percent_of_the_mean_size": 9.3, "mean_absolute_difference_in_changes_between_members_as_percent_of_their_mean_size": 6.2}, "HSE06 against r²SCAN+rVV10": {"on_each_member's_sign": {"agree": 3, "disagree": 0}, "on_each_pair's_order": {"agree": 3, "disagree": 0}, "mean_difference": 0.74, "mean_absolute_difference_as_percent_of_the_mean_size": 9.3, "mean_absolute_difference_in_changes_between_members_as_percent_of_their_mean_size": 0.0}}}, {"quantity": "the mean surface stress, in N/m", "methods_and_checks": ["Single points, in VASP unless another code is named, on r²SCAN+rVV10 structures that the learned potential PET-MAD searched, at 0 K with static nuclei. One-shot HSE06 is HSE06's energy and levels on r²SCAN+rVV10's orbitals, without self-consistency. It hasn't been checked against measurements. A search with twice the effort, from another seed, found a lower form, by over 0.02 J/m², in 0 of 40 bare films that keep their phase. The largest gain was 0.00 J/m², or 0% of their mean surface energy. The records give the forms so found, but a film with no such start may have missed as much."], "members": [{"member": "HfO2", "note": "A film that we count as having left this phase is 0.25 J/m² lower in r²SCAN+rVV10. Any faces with which it leaves its phase are passed over, so its faces needn't be those that it has at other thicknesses.", "r²SCAN+rVV10": -2.78}, {"member": "ZrO2", "note": "A film that we count as having left this phase is 0.13 J/m² lower in r²SCAN+rVV10. Any faces with which it leaves its phase are passed over, so its faces needn't be those that it has at other thicknesses.", "r²SCAN+rVV10": -1.51}, {"member": "Hf0.5Zr0.5O2", "note": "A film that we count as having left this phase is 0.19 J/m² lower in r²SCAN+rVV10. Any faces with which it leaves its phase are passed over, so its faces needn't be those that it has at other thicknesses.", "r²SCAN+rVV10": -2.26}]}]}